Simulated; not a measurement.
{"formula": "Er6MnTe2", "space_group": "P-62m", "property": "plasma frequency and Fermi velocity", "method": {"name": "r²SCAN+rVV10", "program": "Our DFT code and BoltzTraP2 26.3.1", "known_error": "In our tests on 28 metals, its plasma frequencies missed the measured ones by 13% in the median and were mostly too high, most of all in the magnets Fe and FeSn, at 1.7 and 2.6 times the measured."}, "notes": ["BoltzTraP2 interpolated the bands from 228 irreducible k-points. The sums over the Fermi surface are at 300 K, without spin–orbit coupling. The plasma frequency is Drude's, unscreened. All electrons are taken to have one mean free path λ, which isn't calculated. Correlations that make electrons heavier are left out.", "These are the figures of the magnetic order that is given, and can change much with that order.", "The remaining notes are on the crystal's structure and ground state.", "Er is calculated as trivalent, with its 4f electrons held in the core, so their moment and levels are left out. Its PAW file is pslibrary's, regenerated with an added f projector that was set by agreement with VASP.", "The ground state's values with spin–orbit coupling are our DFT code's without it, plus the changes that VASP finds in r²SCAN, since our DFT code can't add it with our PAW files that hold 4f electrons in the core.", "r²SCAN+rVV10 can give a metal moments that are too large, or that the real one lacks, and can choose the wrong order."], "structure": {"cell": {"a": 8.129, "c": 4.083}, "sites": [["Er", "3f", 0.395, 0, 0], ["Er", "3g", 0.7603, 0, 0.5], ["Mn", "1a", 0, 0, 0], ["Te", "2d", "1/3", "2/3", 0.5]], "relaxed_in": "r²SCAN+rVV10", "starting_structure": "a calculated one from the Materials Project"}, "values": {"plasma_frequency_eV": 1.79, "rms_fermi_velocity_1e5_m_per_s": 2.55, "resistivity_times_mean_free_path_1e-16_ohm_m2": 45.9, "lowest_plasma_frequency_eV": 1.5, "highest_plasma_frequency_eV": 2.27, "resistivity_times_mean_free_path_along_best_axis_1e-16_ohm_m2": 30.4, "resistivity_times_mean_free_path_along_worst_axis_1e-16_ohm_m2": 61.5, "spin_polarisation_of_current_percent": -27}, "ground_state": {"method": "r²SCAN+rVV10", "program": "our DFT code", "energy_above_hull_meV_per_atom": 0, "magnetic_order_without_4f_moments": "ferromagnetic"}, "notes_on_the_results": {"notes": ["The plasma frequency is 1.50 eV in the ab plane and 2.27 along c, with a root mean square of 1.79.", "The resistivity times λ is 61.5 × 10⁻¹⁶ Ω m² in the ab plane and 30.4 along c, with a harmonic mean of 45.9.", "The mean plasma frequency is 1.08 eV for the majority spin and 1.43 eV for the minority spin, which add in squares. In these sums the two spins have 0.28 and 0.21 states per eV and atom, with root-mean-square velocities of 2.03 and 3.12 × 10⁵ m/s. With one relaxation time, the current's spin polarisation is 27%, in favour of the minority spin."]}, "run_times": {"this_property": ["Our DFT code, r²SCAN+rVV10 single point with band energies, 5 runs (9 atoms, 432 k-points, spin-polarised): from 32 s (bands at 49 k-points) to 61 s (bands at 320 k-points) on 16 vCPUs (AMD EPYC), summing to 3.9 min.", "BoltzTraP2, band interpolation and Boltzmann transport, 3 runs (9 atoms, 12 bands): from 3 s (49 irreducible k-points) to 3 s (228 irreducible k-points) on 4 vCPUs (AMD EPYC), summing to 9 s.", "Together these used 64 vCPU-minutes."]}}